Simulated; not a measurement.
{"formula": "Sc3RuGa2", "space_group": "P4/mmm", "property": "Bader charges", "method": {"name": "r²SCAN, with Bader's analysis of the density", "program": "our DFT code", "known_error": "In our tests on over 100 crystals, our DFT code's and VASP's mean charges of an element differed by 0.01 e in the median, and by about 0.3 e at most, in perchlorates, where our DFT code's match a calculation with all the electrons."}, "notes": ["Sites are numbered by element in the order of the structure's list, and are given only where an element's atoms differ by 0.05 e or more.", "A Bader charge is not an oxidation state: in a salt it's usually smaller, and in an alloy it also counts how the atoms share the space.", "Our own script averages the atoms' charges, and gives any maximum of the density on a bond between two like atoms of a non-metal or metalloid to those atoms.", "Electrons between the atoms, as in an electride, count as an atom's unless the density has a maximum there."], "structure": {"cell": {"a": 3.304, "c": 9.819}, "sites": [["Sc", "1a", 0, 0, 0], ["Sc", "2g", 0, 0, 0.3474], ["Ru", "1d", 0.5, 0.5, 0.5], ["Ga", "2h", 0.5, 0.5, 0.1765]], "relaxed_in": "r²SCAN", "starting_structure": "a calculated one from the Open Quantum Materials Database"}, "values": {"mean_charges_e": {"Sc": 1.45, "Ru": -1.76, "Ga": -1.3}, "charges_of_unlike_sites_e": {"Sc1": 1.39, "Sc2": 1.48}, "mean_basin_volumes_Å3": {"Sc": 11.3, "Ru": 24.4, "Ga": 24.4}}, "ground_state": {"method": "r²SCAN", "program": "our DFT code", "energy_above_hull_meV_per_atom": 0, "magnetic_order": "none"}, "run_times": {"this_property": ["Our DFT code, r²SCAN single point with Bader charges (6 atoms, 864 k-points): 15 s on 4 vCPUs (AMD EPYC)."]}}